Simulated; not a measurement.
{"formula": "ZnWO4", "space_group": "P2/c", "property": "sound speeds, the Debye temperature, and rough estimates of the thermal conductivity", "method": {"name": "Christoffel's equation for sound, starting from the crystal as relaxed in LAK", "program": "VASP 6.6.1", "run_in": "LAK", "by_quantity": ["Debye temperature, longitudinal speed of sound, transverse speed of sound: LAK, from the elastic constants"], "in_general": "The elastic constants, from strained cells in the ground state's own method, give the speeds and the Debye temperature. Cahill's model gives the conductivity of a glass, and Slack's formula a rough one for the crystal, with no scattering calculated and the anharmonicity guessed from Poisson's ratio. In our test on 51 measured crystals, with r²SCAN's elastic constants, Slack's was typically off by a factor of 2.6, either way. The ground state's own program gives the stresses. Our own scripts fit the elastic constants to them, and apply the published formulas."}, "values": {"longitudinal_sound_speed_of_a_polycrystal_in_km/s": 5.33, "shear_sound_speed_of_a_polycrystal_in_km/s": 2.58, "Debye_mean_of_the_sound_speeds_in_km/s": 2.86, "highest_sound_speed_in_any_direction_in_km/s": 6.25, "lowest_sound_speed_in_any_direction_in_km/s": 1.66, "acoustic_impedance_of_a_polycrystal_in_MRayl": 41.1, "Debye_temperature_from_the_elastic_constants_in_K": 380, "least_lattice_thermal_conductivity_at_300_K_by_Cahill's_model_in_W/(m_K)": 1.02, "lattice_thermal_conductivity_at_300_K_by_Slack's_formula_in_W/(m_K)": 2.8}, "structure": {"cell": {"a": 4.709, "b": 5.794, "c": 4.94, "beta": 90.74}, "sites": [["Zn", "2e", 0, 0.1857, 0.25], ["W", "2f", 0.5, 0.6852, 0.25], ["O", "4g", 0.2452, 0.1246, 0.5962], ["O", "4g", 0.2842, 0.3946, 0.0605]], "relaxed_in": "LAK", "starting_structure": "a measured one from the Crystallography Open Database"}, "notes_on_the_results": {"notes": ["Sound, from the elastic constants by VASP's LAK: in a polycrystal 5.33 km/s lengthwise and 2.58 in shear, from a bulk modulus of 151 GPa, a shear modulus of 51.4 GPa and a density of 7.72 g/cm³. Its acoustic impedance is 41.1 MRayl.", "The three waves' speeds in km/s are 5.60, 2.96 and 1.70 along a; 4.94, 2.93 and 1.66 along b; 6.23, 2.99 and 2.91 along c. Over all directions they range from 1.66 to 6.25.", "Debye temperature: 380 K, from a mean speed of 2.86 km/s, which is over the single crystal's directions and weights the slowest waves most.", "Cahill's model gives 1.02 W/(m K) at 300 K for the conductivity that its lattice would have as a glass, which is roughly the least that it could have.", "Slack's formula gives 2.8 W/(m K) at 300 K, for 12 atoms in the primitive cell and a Grüneisen parameter of 2.10, which is only guessed from Poisson's ratio, 0.35. No scattering of phonons was calculated."]}, "run_times": {"this_calculation": ["The learned potential PET-OMat, finite-difference Hessian to precondition DFT's relaxation, 9 runs (12 atoms): 9 to 10 s each on 4 vCPUs (AMD EPYC), summing to 86 s.", "VASP, LAK relaxation in a fixed cell for the elastic constants, 9 runs (12 atoms, 150 k-points): from 3.0 min (3 steps) to 18 min (11 steps) on 16 vCPUs (AMD EPYC), summing to 82 min.", "Together these used 22 vCPU-hours."]}}